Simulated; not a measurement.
{"material": "amorphous SiO₂/largely crystalline HfO₂ with an oxide layer of 50% Na and 50% Nb", "family": "dipole layers between amorphous silica and largely crystalline hafnia", "design": {"dopant": "Na", "codopant": "Nb", "share": 50}, "added_cations_1e14_per_cm2": {"Na": 3.63, "Nb": 3.63}, "method": "Learned potentials made this structure. NEP89 quenched the two films, and PET-MAD relaxed them, and then, with every mass set to 25 u, melted the middle of the stack at 5000 K, held it at 3200 K for 4.5 ps, cooled it to 1400 K in 9 ps and then to 100 K, and relaxed it. r²SCAN at 500 eV (PAW, Γ point, dipole correction) then relaxed it for up to 12 steps, towards 0.12 eV/Å. Atoms tagged 0 stayed where the potentials put them, and those tagged 2 moved as one body. The undoped stacks' and crystalline oxides' values were calculated beforehand in the DFT code, with the same PAW files. A threshold shift is the vacuum step of a blank, which is the same stack with a layer of HfO₂, less this stack's.", "check_against_measurements": "This method missed its check: for six elements, differences between mean shifts were 0.32 V off, where 0.25 was allowed and predicting no change gives 0.44. That supports a large change's direction, and not its size. The other quantities are unchecked. No measured shift was compared for Na. No measured shift was compared for Nb.", "limits": "There is no silicon channel, gate metal or fixed charge, and the layer was put at the interface by hand. The potentials have no explicit long-range electrostatics. PET-MAD's energies favour large dipoles more than r²SCAN's do, so it probably exaggerates differences between layers. The slab's free faces can set its gap. The melt's height is fixed by an assumed volume for each oxide, which the added thickness mostly repeats.", "note": "This is one small glass. Its step scatters from glass to glass by 0.6 to 1.2 V, depending on the layer, so only the mean of many is a prediction. A state's shares are as the DFT code divides it among the atoms, and another division would give other shares.", "zero_of_the_shifts": "The blank only adds HfO₂ to HfO₂, which should shift nothing, yet its vacuum step lies 0.26 ± 0.05 V from that of the stack with no layer, for an unknown cause. So the zero of these shifts is unsure by about that much, and those from the blank were mostly more negative than the measured ones.", "threshold_shift_of_all_cells_V": {"mean": -1.181, "standard_error": 0.086, "cells": 126, "mean_from_the_stack_with_no_layer": -0.92}, "r2SCAN": {"vacuum_step_hafnia_less_silica_eV": 1.339, "slab_gap_eV": 3.167, "highest_filled_state_shares": {"Si": 0.0, "O": 0.94, "Hf": 0.06, "Na": 0.0, "Nb": 0.0}, "lowest_empty_state_shares": {"Si": 0.2, "O": 0.69, "Hf": 0.0, "Na": 0.1, "Nb": 0.0}, "threshold_shift_V": -3.431, "largest_force_left_eV_per_angstrom": 0.066, "dopants": {"Na": {"effective_coordination_number": 3.43, "oxygen_bond_angstrom": 2.338, "share_of_its_oxygens_on_Si": 0.65, "share_of_its_oxygens_on_Hf": 0.35}, "Nb": {"effective_coordination_number": 4.5, "oxygen_bond_angstrom": 1.922, "share_of_its_oxygens_on_Si": 0.24, "share_of_its_oxygens_on_Hf": 0.76}}, "Si_O_Si_bridges": 44, "oxygens_on_one_Si": 8, "O_O_bonds": 0}, "structure_from_the_learned_potentials": {"cell_angstrom": [10.5, 10.5, 29.0], "elements": "Si O Si Si Si O O O O Si O O Si O O O O O Si O O Si O O Si Si O Si O Si O O O O Si O O Si O Si O O O Si Si O Si Si Si O Si O O O Si O O O O O O O O Si O O O O O Si O O O Hf Hf Hf Hf Hf Hf O Hf O Hf O O O O O Hf Hf O O O O Hf O O O Hf O O O O O Hf O O O O Hf Hf Hf Hf O O O O O O O O Hf O Hf O O O Hf O O O O Hf O O O O Hf O Hf O O Hf O Na Na Nb Na O O O O Nb Nb O O O Nb O Na O O O O", "tags": "11110110001110111110001100100110001001000111100100111100011001000011011112122121111121212221122221111212121121221211221111211221112211222222122211111111111111111111", "positions_angstrom": [[8.785, 8.731, 12.041], [9.23, 10.277, 12.092], [6.008, 7.844, 11.682], [2.299, 7.372, 9.601], [8.864, 7.868, 6.43], [10.353, 2.08, 11.886], [1.661, 6.238, 10.537], [5.533, 2.681, 6.767], [7.373, 4.471, 6.127], [2.384, 2.802, 8.983], [2.92, 10.498, 12.414], [9.318, 3.994, 10.449], [5.062, 5.099, 11.824], [10.433, 10.126, 8.658], [4.651, 10.037, 10.354], [8.789, 1.203, 9.877], [8.911, 8.247, 10.462], [3.283, 1.74, 9.772], [7.897, 7.471, 9.487], [9.747, 3.645, 5.478], [7.304, 3.575, 8.571], [9.928, 2.061, 5.858], [6.092, 6.312, 12.244], [9.529, 7.74, 13.009], [4.35, 5.27, 8.887], [6.373, 3.944, 7.278], [2.542, 8.69, 10.452], [0.784, 9.171, 7.646], [3.167, 4.187, 8.768], [1.924, 5.761, 12.105], [3.516, 5.34, 12.217], [6.188, 0.344, 5.748], [8.029, 0.079, 7.594], [1.421, 7.861, 8.331], [0.213, 3.457, 11.096], [2.064, 2.247, 7.519], [4.922, 0.519, 8.101], [6.178, 2.25, 12.1], [10.311, 8.581, 6.509], [8.949, 4.845, 6.26], [3.718, 6.763, 8.967], [1.497, 6.85, 13.173], [7.162, 8.709, 12.41], [8.539, 4.508, 9.135], [4.695, 0.988, 9.704], [1.906, 10.106, 6.963], [2.13, 1.106, 6.386], [9.008, 1.243, 11.489], [5.07, 1.144, 6.601], [5.334, 5.141, 7.618], [3.555, 9.471, 11.479], [4.535, 8.293, 12.091], [5.742, 1.869, 10.553], [7.926, 5.888, 9.682], [7.746, 10.481, 5.988], [3.649, 1.097, 5.803], [9.071, 6.394, 5.755], [5.179, 4.989, 10.216], [9.477, 7.524, 15.777], [9.815, 1.931, 7.487], [0.899, 1.515, 5.388], [5.82, 3.809, 12.392], [9.45, 4.824, 7.817], [9.256, 0.728, 8.426], [8.181, 7.773, 7.915], [7.981, 8.925, 5.548], [9.776, 4.998, 17.544], [7.776, 2.029, 12.136], [8.751, 1.072, 5.271], [8.706, 8.656, 16.74], [6.388, 7.871, 10.044], [1.059, 3.066, 9.798], [3.877, 3.681, 14.788], [7.021, 8.997, 23.3], [0.021, 9.89, 19.627], [8.771, 6.413, 22.201], [5.268, 1.161, 22.198], [3.536, 9.73, 19.698], [5.269, 6.411, 22.202], [2.041, 8.056, 15.571], [8.796, 2.132, 18.505], [8.907, 8.807, 19.956], [2.874, 4.361, 16.423], [3.806, 0.348, 18.039], [1.768, 10.292, 23.669], [1.747, 0.185, 16.565], [0.024, 5.004, 21.722], [2.136, 3.819, 18.459], [0.02, 9.0, 23.301], [1.769, 6.411, 22.205], [0.016, 10.254, 21.717], [8.801, 0.864, 20.119], [7.42, 8.419, 17.694], [3.518, 10.249, 21.714], [0.02, 3.748, 23.303], [7.021, 2.274, 21.911], [1.767, 2.598, 23.726], [5.165, 6.221, 20.04], [6.796, 5.014, 19.551], [1.706, 5.982, 20.057], [3.886, 2.564, 17.077], [8.771, 7.849, 23.728], [6.214, 2.16, 16.2], [5.269, 10.29, 23.671], [7.26, 9.825, 19.628], [0.021, 7.53, 21.911], [4.935, 3.643, 19.506], [0.991, 4.408, 12.129], [8.768, 10.29, 23.675], [10.392, 5.135, 19.496], [8.771, 1.162, 22.2], [3.52, 8.997, 23.299], [3.305, 9.353, 16.462], [1.769, 7.851, 23.729], [7.181, 0.74, 18.195], [5.297, 0.864, 20.083], [7.022, 10.247, 21.715], [3.519, 7.524, 21.913], [0.12, 1.051, 18.244], [6.525, 5.985, 17.845], [5.552, 1.474, 13.345], [5.51, 2.006, 18.387], [0.019, 2.282, 21.908], [3.458, 5.054, 19.504], [8.635, 5.929, 20.03], [7.021, 7.524, 21.912], [8.767, 5.04, 23.672], [10.238, 0.416, 16.254], [5.522, 8.764, 19.429], [7.183, 3.303, 18.604], [5.27, 2.598, 23.725], [3.516, 4.997, 21.719], [2.128, 1.71, 18.022], [0.322, 9.73, 14.507], [7.017, 4.998, 21.717], [3.519, 2.275, 21.911], [5.268, 5.039, 23.675], [3.518, 3.746, 23.302], [8.771, 2.598, 23.728], [1.767, 1.163, 22.197], [2.062, 1.007, 19.946], [5.27, 7.849, 23.725], [7.02, 3.746, 23.3], [1.769, 5.041, 23.682], [1.472, 1.064, 13.461], [6.404, 9.839, 14.811], [10.287, 4.084, 15.993], [4.956, 8.694, 8.449], [3.879, 5.714, 17.59], [1.702, 8.939, 19.826], [9.347, 4.371, 14.519], [1.285, 5.29, 15.667], [0.484, 7.895, 14.583], [5.413, 7.492, 17.88], [9.302, 2.245, 16.463], [4.193, 0.282, 15.289], [9.854, 3.32, 19.64], [4.799, 2.041, 15.131], [1.328, 2.762, 16.177], [8.282, 5.726, 13.235], [8.463, 9.949, 15.76], [9.987, 9.282, 17.579], [3.528, 8.255, 18.154], [5.149, 8.273, 16.211]]}, "structure_after_r2SCAN": {"cell_angstrom": [10.5, 10.5, 29.0], "elements": "Si O Si Si Si O O O O Si O O Si O O O O O Si O O Si O O Si Si O Si O Si O O O O Si O O Si O Si O O O Si Si O Si Si Si O Si O O O Si O O O O O O O O Si O O O O O Si O O O Hf Hf Hf Hf Hf Hf O Hf O Hf O O O O O Hf Hf O O O O Hf O O O Hf O O O O O Hf O O O O Hf Hf Hf Hf O O O O O O O O Hf O Hf O O O Hf O O O O Hf O O O O Hf O Hf O O Hf O Na Na Nb Na O O O O Nb Nb O O O Nb O Na O O O O", "tags": "11110110001110111110001100100110001001000111100100111100011001000011011112122121111121212221122221111212121121221211221111211221112211222222122211111111111111111111", "positions_angstrom": [[8.8, 8.571, 12.036], [9.26, 10.122, 12.123], [5.993, 7.766, 11.696], [2.27, 7.308, 9.601], [8.864, 7.868, 6.43], [10.353, 1.943, 11.861], [1.658, 6.077, 10.425], [5.533, 2.681, 6.767], [7.373, 4.471, 6.127], [2.384, 2.802, 8.983], [2.834, 10.473, 12.38], [9.307, 3.9, 10.423], [5.094, 4.976, 11.782], [10.433, 10.126, 8.658], [4.515, 9.975, 10.293], [8.778, 1.118, 9.894], [8.901, 8.249, 10.413], [3.311, 1.772, 9.777], [7.883, 7.445, 9.486], [9.747, 3.645, 5.478], [7.304, 3.575, 8.571], [9.928, 2.061, 5.858], [6.031, 6.232, 12.26], [9.488, 7.418, 12.851], [4.35, 5.27, 8.887], [6.373, 3.944, 7.278], [2.468, 8.551, 10.558], [0.784, 9.171, 7.646], [3.167, 4.187, 8.768], [1.945, 5.571, 11.981], [3.525, 5.154, 12.109], [6.188, 0.344, 5.748], [8.029, 0.079, 7.594], [1.421, 7.861, 8.331], [0.18, 3.32, 11.078], [2.064, 2.247, 7.519], [4.922, 0.519, 8.101], [6.194, 2.114, 12.054], [10.311, 8.581, 6.509], [8.949, 4.845, 6.26], [3.718, 6.763, 8.967], [1.546, 6.675, 13.031], [7.178, 8.588, 12.416], [8.546, 4.485, 9.143], [4.673, 0.942, 9.702], [1.906, 10.106, 6.963], [2.13, 1.106, 6.386], [9.017, 1.085, 11.515], [5.07, 1.144, 6.601], [5.334, 5.141, 7.618], [3.497, 9.417, 11.497], [4.546, 8.294, 12.105], [5.807, 1.752, 10.486], [7.944, 5.867, 9.677], [7.746, 10.481, 5.988], [3.649, 1.097, 5.803], [9.071, 6.394, 5.755], [5.23, 4.952, 10.171], [9.294, 6.934, 15.538], [9.815, 1.931, 7.487], [0.899, 1.515, 5.388], [5.858, 3.682, 12.322], [9.45, 4.824, 7.817], [9.256, 0.728, 8.426], [8.181, 7.773, 7.915], [7.981, 8.925, 5.548], [9.679, 4.467, 17.338], [7.775, 1.847, 12.164], [8.751, 1.072, 5.271], [8.589, 8.07, 16.539], [6.366, 7.814, 10.05], [1.026, 2.985, 9.756], [3.799, 3.268, 14.608], [6.921, 8.402, 23.089], [-0.122, 9.294, 19.428], [8.671, 5.818, 21.99], [5.168, 0.567, 21.988], [3.4, 9.189, 19.489], [5.169, 5.816, 21.992], [1.902, 7.574, 15.53], [8.72, 1.57, 18.291], [8.758, 8.227, 19.73], [2.746, 3.894, 16.21], [3.687, -0.164, 17.823], [1.668, 9.697, 23.459], [1.674, -0.242, 16.271], [-0.076, 4.41, 21.511], [2.039, 3.296, 18.237], [-0.08, 8.405, 23.09], [1.669, 5.817, 21.995], [-0.084, 9.659, 21.506], [8.698, 0.291, 19.891], [7.284, 7.854, 17.456], [3.417, 9.654, 21.504], [-0.08, 3.153, 23.092], [6.92, 1.68, 21.7], [1.667, 2.003, 23.516], [5.066, 5.666, 19.821], [6.714, 4.473, 19.337], [1.619, 5.42, 19.852], [3.791, 2.06, 16.863], [8.671, 7.254, 23.517], [6.161, 1.709, 16.019], [5.169, 9.695, 23.461], [7.124, 9.276, 19.417], [-0.08, 6.935, 21.7], [4.845, 3.095, 19.282], [1.009, 4.248, 12.078], [8.667, 9.696, 23.465], [10.329, 4.545, 19.296], [8.671, 0.567, 21.99], [3.42, 8.403, 23.088], [3.237, 8.895, 16.269], [1.669, 7.257, 23.519], [7.079, 0.18, 17.956], [5.22, 0.291, 19.853], [6.921, 9.653, 21.504], [3.419, 6.929, 21.703], [0.027, 0.44, 18.029], [6.404, 5.423, 17.618], [5.455, 1.266, 13.166], [5.422, 1.469, 18.195], [-0.081, 1.687, 21.697], [3.371, 4.505, 19.318], [8.555, 5.321, 19.81], [6.92, 6.93, 21.701], [8.666, 4.445, 23.462], [10.125, -0.165, 16.069], [5.4, 8.199, 19.206], [7.119, 2.737, 18.456], [5.17, 2.003, 23.514], [3.416, 4.402, 21.508], [2.016, 1.2, 17.817], [0.252, 9.234, 14.357], [6.917, 4.404, 21.506], [3.418, 1.68, 21.701], [5.167, 4.444, 23.464], [3.418, 3.151, 23.092], [8.671, 2.004, 23.518], [1.667, 0.569, 21.986], [1.989, 0.462, 19.721], [5.17, 7.254, 23.515], [6.92, 3.151, 23.09], [1.669, 4.446, 23.471], [1.594, 0.915, 13.8], [6.306, 9.42, 14.862], [10.177, 3.59, 15.771], [4.969, 8.665, 8.458], [3.773, 5.223, 17.403], [1.582, 8.388, 19.622], [9.213, 3.926, 14.324], [1.166, 4.836, 15.425], [0.418, 7.417, 14.47], [5.265, 6.924, 17.676], [9.259, 1.703, 16.241], [4.174, -0.18, 15.091], [9.867, 2.709, 19.374], [4.715, 1.619, 14.995], [1.27, 2.323, 15.913], [8.023, 5.736, 13.876], [8.37, 9.375, 15.566], [9.898, 8.664, 17.354], [3.394, 7.756, 17.929], [5.02, 7.737, 16.001]]}, "run_times": ["melt and quench of 2 cells with the learned potential PET-MAD, 64 runs (164 atoms): 2,143 to 8,063 s each on 4 vCPUs (AMD EPYC, Intel Xeon).", "r²SCAN relaxation, 127 runs (164 atoms): 98 to 1,112 s each on 16 vCPUs (AMD EPYC, Intel Xeon).", "HSE06 single point, 3 runs (164 atoms): 463 to 929 s each on 16 vCPUs (AMD EPYC, Intel Xeon)."]}